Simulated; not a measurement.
{"formula": "TlHIBr", "space_group": "R3m", "property": "refractive index and optical absorption", "method": {"name": "r²SCAN+rVV10 by independent particles, moved to HSE06's gap, without excitons, local fields, phonons or spin–orbit coupling", "program": "dft", "known_error": "In our tests on 54 crystals with direct gaps over 1.2 eV, it missed the refractive index measured below the gap by 3% on average, while Abbe numbers were about a quarter too high, and absorption near the edge was often only half the measured."}, "notes": ["If p, d or f levels of Tl and I form a band edge, spin–orbit coupling mixes them, which can brighten a weak or forbidden transition, though not one that parity forbids.", "The onsets share the error of HSE06's gap. In our tests on ten halides of Tl or Pb, HSE06 without spin–orbit coupling missed the measured gap by 0.3 eV on average, either way.", "In our tests on five halides of Tl or Pb, HSE06's gap with the coupling was 0.4 to 1.0 eV narrower than the measured one.", "Coordinates of k are in the reciprocal axes of the conventional cell.", "The remaining notes are on the crystal's structure and ground state.", "Without spin–orbit coupling, the gap in r²SCAN+rVV10 of a halide of Tl or Pb is typically about 10% too narrow.", "With spin–orbit coupling a gap in r²SCAN+rVV10 is usually too narrow, so it needn't be nearer the real one than the gap without."], "caution": "Some of these results are doubtful; see the notes after them.", "values": {"refractive_index_at_long_wavelengths": 1.91, "electronic_permittivity": 3.67, "refractive_index_at_589_nm": 1.99, "refractive_index_at_589_nm_by_polarisation": {"across c": 1.91, "along c": 2.15}, "birefringence_at_long_wavelengths": 0.211, "birefringence_at_589_nm": 0.238, "abbe_number": 16, "onset_of_direct_absorption_at_1_per_μm_eV": 4.28, "onset_above_band_gap_eV": 0.35, "onset_of_direct_absorption_at_10_per_μm_eV": 4.38, "direct_absorption_at_589_nm_per_μm": 0, "efficiency_of_an_ideal_solar_cell_0.5_μm_thick_by_direct_absorption_percent": 0.0}, "structure": {"cell": {"a": 5.062, "c": 21.591}, "sites": [["Tl", "3a", 0, 0, 0], ["H", "3a", 0, 0, 0.4883], ["I", "3a", 0, 0, 0.5868], ["Br", "3a", 0, 0, 0.4168]], "relaxed_in": "r²SCAN+rVV10", "starting_structure": "a calculated one from the Alexandria database"}, "ground_state": {"method": "r²SCAN+rVV10", "program": "dft", "energy_above_hull_meV_per_atom": 96, "magnetic_order": "none"}, "notes_on_the_results": {"notes": ["Every transition is moved up by 0.45 eV, which makes the least direct gap 4.13 eV, as in HSE06. The band gap in HSE06 is 3.93 eV, and without phonons nothing is absorbed between the two.", "The transition across r²SCAN+rVV10's least direct gap, at the zone-boundary point k = (0, 0, 1.5), is weak: its Kane energy 2|p|²/m is 0.12 eV, as a mean over polarisations (0.00 across c and 0.37 along c). The first transition at that point whose mean Kane energy is 1 eV or more lies 0.38 eV higher.", "The polarisations' onsets lie close together: their spread, from where one reaches 1 per μm to where all do, is 0.02 eV.", "Up to 11 eV, the mean ε₂, smoothed by 0.1 eV, has peaks of 7.5 at 5.8 eV, 6.9 at 6.4 eV, 2.6 at 8.6 eV and 2.8 at 9.9 eV.", "Spin–orbit coupling, which is left out, narrows the least direct gap by 0.40 eV, and may move the onsets by as much."]}, "run_times": {"this_property": ["HSE06 single point with band energies (4 atoms, 32 k-points, bands at 3 k-points): 17 s on 16 vCPUs (Intel Xeon).", "r²SCAN+rVV10 single point with independent-particle optics (4 atoms, 108 k-points, 47 bands, k·p interpolation between the k-points): 27 s on 4 vCPUs (Intel Xeon).", "r²SCAN+rVV10 single point with independent-particle optics (4 atoms, 108 k-points, 1 k-point for the optics, 13 empty bands): 26 s on 4 vCPUs (Intel Xeon).", "Together these used 8.1 vCPU-minutes."]}}